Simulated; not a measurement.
{"series": "HfCp2Cl2* → Hf(cyclo[CCHCHCHCH])CpCl2* + H* (Cp is cyclopentadienyl, C5H5), on the clean faces of conductors", "what_changes": "the face", "about": "These values are gathered from the members' own records, and the series may have further members that aren't given here. A pair of members is compared in the methods that have both. The methods disagree on it if two put it in opposite orders, each by more than any stated margin, and it's otherwise too close to tell if one is within that margin. Signs are counted likewise. A percentage is null where the mean size is within the margin. Agreement between methods doesn't show that they're right.", "quantities": [{"quantity": "the reaction's energy, in eV", "methods_and_checks": ["Plane-wave PAW DFT. rev-vdW-DF2 made the structures and vibrations, from starts that learned potentials proposed, and r²SCAN+rVV10, optB88-vdW and RPBE are single points on those structures. optB88-vdW is close kin to rev-vdW-DF2, so their agreement shows little, and RPBE has no dispersion, so it binds large fragments too weakly. A star marks what is adsorbed. Each fragment is alone in its cell on a clean face, where a film that grows is crowded and rough. Energies are electronic, with no zero-point energy unless they say so. Against 9 binding energies of H, O and small molecules on Ru, Rh and Ir, derived from measurements, the mean absolute error was 0.33 eV (29% of the mean size) in rev-vdW-DF2, 0.49 (43%) in r²SCAN+rVV10, 0.33 (29%) in optB88-vdW and 0.29 (25%) in RPBE. In rev-vdW-DF2, all of them were too strong. RPBE's error is mostly that of NH₃ and two alkanes, which it binds too weakly or not at all. In rev-vdW-DF2, 7 differences between them of over 0.2 eV (0.61 on average) were 25% off, and 100% had the right sign. So rev-vdW-DF2 missed our pass mark (0.2 eV and 25%, with differences under 50% off and 85% right in sign). Trends between faces are barely tested. No measured case had a halogen, a precursor or a large ligand, or was on Mo or a compound. In all 26 whole reactions that were checked against tabulated enthalpies (of metal halides, carbonyls and RuO₄), all four methods put the way from the gaseous precursor to the film too far uphill, by a mean 1.6 to 1.9 eV a molecule (47% to 57% of the mean size). Their spread doesn't show this error, and how it's shared among the steps is unknown."], "members": [{"member": "HfN(100)", "note": "HfCp2Cl2* is taken as it lands from the gas, with no full bond from its Hf to the slab. A form with one may be much lower, and may be the one in which it lands on another face.", "rev-vdW-DF2": -1.71, "r²SCAN+rVV10": -2.08, "optB88-vdW": -1.86, "RPBE": -0.55}, {"member": "HfSi(210)", "note": "Hf(cyclo[CCHCHCHCH])CpCl2* has a ring that lies on the slab, and holds its Hf by only one carbon, so it's well on the way to splitting.", "rev-vdW-DF2": -0.05, "r²SCAN+rVV10": 0.01, "optB88-vdW": 0.11, "RPBE": 0.36}], "agreement": {"margin": 0.05, "all methods but RPBE": {"on_each_member's_sign": {"agree": 1, "disagree": 0, "too_close_to_tell": 1}, "on_each_pair's_order": {"agree": 1, "disagree": 0}}, "all methods": {"on_each_member's_sign": {"agree": 1, "disagree": 0, "too_close_to_tell": 1}, "on_each_pair's_order": {"agree": 1, "disagree": 0}}, "r²SCAN+rVV10 against rev-vdW-DF2": {"on_each_member's_sign": {"agree": 1, "disagree": 0, "too_close_to_tell": 1}, "on_each_pair's_order": {"agree": 1, "disagree": 0}, "mean_difference": -0.155, "mean_absolute_difference_as_percent_of_the_mean_size": 24.4, "mean_absolute_difference_in_changes_between_members_as_percent_of_their_mean_size": 25.9}, "optB88-vdW against rev-vdW-DF2": {"on_each_member's_sign": {"agree": 1, "disagree": 0, "too_close_to_tell": 1}, "on_each_pair's_order": {"agree": 1, "disagree": 0}, "mean_difference": 0.005, "mean_absolute_difference_as_percent_of_the_mean_size": 17.6, "mean_absolute_difference_in_changes_between_members_as_percent_of_their_mean_size": 18.7}, "RPBE against rev-vdW-DF2": {"on_each_member's_sign": {"agree": 1, "disagree": 0, "too_close_to_tell": 1}, "on_each_pair's_order": {"agree": 1, "disagree": 0}, "mean_difference": 0.785, "mean_absolute_difference_as_percent_of_the_mean_size": 89.2, "mean_absolute_difference_in_changes_between_members_as_percent_of_their_mean_size": 45.2}}}, {"quantity": "the barrier, as the rise from the reactants to the highest of them, the top and the products, in eV", "methods_and_checks": ["Plane-wave PAW DFT. rev-vdW-DF2 made the structures and vibrations, from starts that learned potentials proposed, and r²SCAN+rVV10, optB88-vdW and RPBE are single points on those structures. optB88-vdW is close kin to rev-vdW-DF2, so their agreement shows little, and RPBE has no dispersion, so it binds large fragments too weakly. A star marks what is adsorbed. Each fragment is alone in its cell on a clean face, where a film that grows is crowded and rough. Energies are electronic, with no zero-point energy unless they say so. Against 15 barriers of small molecules on Ru, Rh, Ir and NiAl, derived from measurements (three are those of functionals that match molecular beams, one of them RPBE), the mean absolute error was 0.41 eV (46% of the mean size) in rev-vdW-DF2, 0.50 (55%) in r²SCAN+rVV10, 0.35 (39%) in optB88-vdW and 0.16 (18%) in RPBE. On average rev-vdW-DF2 put the 7 from the gas 0.56 eV (77%) too low, the 5 splittings on the surface 0.29 eV (31%) too low and the 3 recombinations 0.28 eV (22%) too high. In rev-vdW-DF2, 29 differences between them of over 0.2 eV (0.87 on average) were 58% off, and 86% had the right sign. So rev-vdW-DF2 missed our pass mark (0.2 eV and 25%, with differences under 50% off and 85% right in sign). RPBE met it. Trends between faces are barely tested. No measured case had a halogen, a precursor or a large ligand, or was on Mo or a silicide. In all 26 whole reactions that were checked against tabulated enthalpies (of metal halides, carbonyls and RuO₄), all four methods put the way from the gaseous precursor to the film too far uphill, by a mean 1.6 to 1.9 eV a molecule (47% to 57% of the mean size). Their spread doesn't show this error, and how it's shared among the steps is unknown."], "members": [{"member": "HfN(100)", "note": "HfCp2Cl2* is taken as it lands from the gas, with no full bond from its Hf to the slab. A form with one may be much lower, and may be the one in which it lands on another face. ", "rev-vdW-DF2": 0.33, "r²SCAN+rVV10": 0.27, "optB88-vdW": 0.33, "RPBE": 0.71}, {"member": "HfSi(210)", "note": "Hf(cyclo[CCHCHCHCH])CpCl2* has a ring that lies on the slab, and holds its Hf by only one carbon, so it's well on the way to splitting.", "rev-vdW-DF2": 0.74, "r²SCAN+rVV10": 0.78, "optB88-vdW": 0.83, "RPBE": 1.04}], "agreement": {"margin": 0.05, "all methods but RPBE": {"on_each_member's_sign": {"agree": 2, "disagree": 0}, "on_each_pair's_order": {"agree": 1, "disagree": 0}}, "all methods": {"on_each_member's_sign": {"agree": 2, "disagree": 0}, "on_each_pair's_order": {"agree": 1, "disagree": 0}}, "r²SCAN+rVV10 against rev-vdW-DF2": {"on_each_member's_sign": {"agree": 2, "disagree": 0}, "on_each_pair's_order": {"agree": 1, "disagree": 0}, "mean_difference": -0.01, "mean_absolute_difference_as_percent_of_the_mean_size": 9.3, "mean_absolute_difference_in_changes_between_members_as_percent_of_their_mean_size": 24.4}, "optB88-vdW against rev-vdW-DF2": {"on_each_member's_sign": {"agree": 2, "disagree": 0}, "on_each_pair's_order": {"agree": 1, "disagree": 0}, "mean_difference": 0.045, "mean_absolute_difference_as_percent_of_the_mean_size": 8.4, "mean_absolute_difference_in_changes_between_members_as_percent_of_their_mean_size": 22.0}, "RPBE against rev-vdW-DF2": {"on_each_member's_sign": {"agree": 2, "disagree": 0}, "on_each_pair's_order": {"agree": 1, "disagree": 0}, "mean_difference": 0.34, "mean_absolute_difference_as_percent_of_the_mean_size": 63.6, "mean_absolute_difference_in_changes_between_members_as_percent_of_their_mean_size": 19.5}}}]}